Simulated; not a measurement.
{"formula": "Ta2O5", "space_group": "C2/c", "property": "point defect", "of": {"defect": "interstitial Mg"}, "method": {"name": "r²SCAN supercell at one k-point, searched from several starting structures in PBEsol, corrected for its size, and set against HSE06's band edges, with the energies of the states that are stable or nearly so from a larger supercell of 168 atoms", "program": "VASP 6.6.1, with our DFT code for the band edges and the permittivity, and pydefect 0.10.1 for the correction", "known_error": "This sort of defect wasn't checked systematically, but donors' levels deeper than 0.1 eV were 0.4 eV from measured ones on average, and anion vacancies' 0.6 eV; formation energies were 0.5 eV off for Schottky and Frenkel pairs, nearly all in halides, and a like calculation of neutral oxygen vacancies was 0.8 eV off; those tests had no larger supercell."}, "notes": ["Charges from +2 to 0 were calculated, in a supercell of 70 atoms whose images lie 9.7 Å apart. There, at one mean-value k-point, away from Γ, VASP relaxed 18 defect structures with PBEsol, and then, with r²SCAN, the best at each charge that the defect held. A relaxation stops, often at its first step in the second functional, once it is predicted to gain under 4 meV more in the first or 8 meV in the second, and that gain is counted. One that runs out of steps may have up to 50 meV left. The size correction (after Kumagai and Oba) uses a static permittivity of 20 to 47 by axis.", "Only its likeliest places were calculated, so a lower one may have been missed. Only the nearest neighbours are listed, so longer bonds may be left out. In such a compound of Ta, HSE06's gap may be too wide as well as too narrow, and the levels' depths err with it. The edges' error also passes into the formation energies of charged states, and of those with a shallow or localised carrier.", "The remaining notes are on the crystal's structure and ground state.", "In a wide-gap oxide of Ti, V, Nb, Ta, Mo or W, the gap in r²SCAN is typically 0 to 15% below the measured edge of absorption, by our tests."], "caution": "Some of these results are doubtful; see the notes after them.", "values": {"host_band_gap_eV": 4.69, "stable_charges": [2, 1], "further_charges_may_be_stable": true, "transition_levels": [{"charges": "+2/+1", "above_valence_band_eV": null, "below_conduction_band_eV": null}], "formation_energy_with_fermi_level_at_valence_band_top_eV": {"+2": -7.02, "+1": null}, "formation_energy_with_fermi_level_in_mid_gap_eV": -2.33, "growth_for_these_energies": {"favours_the_defect": "most", "chemical_potentials_from_elements_at_0_K_eV": {"Mg": -2.3}, "in_equilibrium_with": ["solid Ta₄O₅ (structure by analogy)", "solid MgTa₂O₆ from the Materials Project"]}, "unpaired_electrons": {"+2": 0, "+1": 1}}, "structure": {"cell": {"a": 12.82, "b": 4.867, "c": 5.534, "beta": 103.83}, "sites": [["Ta", "8f", 0.1403, 0.2463, 0.2653], ["O", "4e", 0, 0.1032, 0.25], ["O", "8f", 0.1103, 0.4452, 0.975], ["O", "8f", 0.2049, 0.0707, 0.6276]], "relaxed_in": "r²SCAN", "starting_structure": "a calculated one from the Open Quantum Materials Database"}, "ground_state": {"method": "r²SCAN", "program": "our DFT code", "energy_above_hull_meV_per_atom": 0, "magnetic_order": "none"}, "notes_on_the_results": {"notes": ["Aligned by the mean electrostatic potential, HSE06's valence-band top lies 0.72 eV below r²SCAN's, and its conduction-band bottom 0.33 eV above r²SCAN's, whose gap is 3.64 eV with the supercell's settings. These values leave out spin–orbit coupling, which narrows the ground state's gap by 0.04 eV. Unless it is said below, a deep level stays put while those edges move, so its depth changes by that edge's shift.", "With r²SCAN, VASP also relaxed the states that are stable or nearly so in a larger supercell, of 168 atoms whose images lie 12.8 Å apart, and corrected them likewise. That changed their energies by 0.00 eV at +2 and −0.07 eV at +1 with the electron trapped. The results include those changes, while the structures, the relaxation that follows a capture and any other state's energy are the first cell's. Counting from the valence-band top, the first cell alone gave (+2/+1) at 4.28 eV; (+1/0) not settled. Not all of that is settled.", "It isn't known whether the defect can turn negative.", "At a charge of +2, it has 6 O at 1.94 to 2.31 Å. At a charge of +1 the defect has the localised electron. 48% of its orbital is on one Ta, with 15% in all on two more Ta nearby. The first Ta's 6 bonds to O, of 1.92 to 2.07 Å, change by between −0.02 and +0.07 Å.", "From its element at 0 K, whatever else that would form, it costs 2.30 eV less.", "The following capture's numbers are only for information, and aren't settled, since the energy of one of its two charges isn't. At a charge of +1 the defect can capture a hole from the valence-band top, which frees 4.21 eV. The atoms then move, by 1.6 amu^½ Å in mass-weighted distance, and give 0.67 eV to phonons, so the emission peaks at 3.54 eV. Of that relaxation, 0.31 eV is the correction for the cell's size, mostly for the ions' polarisation beyond it. The motion and its forces are only those within the cell. By the forces that set off that motion, the phonons' mean energy is 84 meV, and so the Huang–Rhys factor is 8.0. That makes the band 0.56 eV wide at half its height in the cold, and 0.58 eV at 300 K. The two states' parabolas cross 4.6 eV up, which is the classical barrier to capture without light. Any error in HSE06's gap passes into these energies.", "At a charge of +1 the electron is loosely trapped. In our tests such ones came out up to 1.1 eV deeper than in HSE06, so that charge's energy and levels aren't settled. Whether a charge more negative than +1 is stable isn't known, since that turns on an energy that this method can't give.", "These numbers aren't settled, and are only for information. With the Fermi level at the valence-band top, the formation energy came out at −2.81 eV at a charge of +1 and 1.85 eV or less at 0. A bound isn't a run's energy, but that of the next charge with a weakly bound carrier added. A localised carrier's energy is from an orbital of the distorted cell without it, and moves with its band edge from r²SCAN to HSE06. Counted from the valence-band top, the runs put the level (+2/+1) at 4.21 eV.", "O₂ is taken as no richer than at 1000 K and 1 bar, and all else is at 0 K. With the Fermi level less than 3.51 eV above the valence-band top its energy is below zero, so it would form until it had pushed the Fermi level back.", "The functionals r²SCAN and DD-RSH-CAM agree that this defect can turn positive (a donor level), but not on its charges: in r²SCAN it is stable at a charge of +2 and +1; in DD-RSH-CAM at +2, +1 and 0. A level counts here however deep it is, and needn't dope the crystal. In r²SCAN a state at a disputed charge isn't counted, so that difference may not be real. Further charges may be stable in each. The defect has no settled list of charges in HSE06. No level has a value in two of them. These results aren't independent: each hybrid starts from r²SCAN's structures and spins and tries no other charge, and r²SCAN takes HSE06's band edges.", "Across a series of dopants between the atoms in this crystal, r²SCAN, HSE06 and DD-RSH-CAM mostly agree on the trend of the levels that all three give as values. Among 7 dopants, 13 pairs of those levels have the same charges and lie at least 5% of the gap apart in some functional, and all three put 11 of these pairs in the same order. That leaves out any level that one of them doesn't settle, on which they may agree less. On whether a dopant can turn positive, negative, both or neither anywhere in the gap, they agree for 6 of the 6 whose stable charges all three give."]}, "run_times": {"this_property": ["Our DFT code, r²SCAN single point (14 atoms, 60 k-points): 4 s on 4 vCPUs (AMD EPYC).", "Our DFT code, HSE06 single point with band energies (14 atoms, 36 k-points, bands at 7 k-points): 61 s on 16 vCPUs (AMD EPYC).", "Our DFT code, r²SCAN single point with band energies (14 atoms, 120 k-points, bands at 4 k-points): 8 s on 4 vCPUs (AMD EPYC).", "Our DFT code, r²SCAN DFPT Γ-point phonons, permittivity and Born charges with their ground state (14 atoms, 60 k-points, further k-points of its own for the field's response): 23 s on 16 vCPUs (AMD EPYC).", "pydefect, finite-size charge corrections, 18 runs: 2 to 7 s each on 4 vCPUs (AMD EPYC), summing to 51 s.", "Its runs, timed or not, include those on the perfect crystal, and any on an element, but not those behind its hull of competing phases."]}}